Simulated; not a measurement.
{"formula": "MgPdPtAu", "space_group": "Pmmm", "property": "relaxed structure and formation energy", "method": {"name": "r²SCAN", "program": "dft", "known_error": "On alloys and other crystals with few anions or none in our tests, it missed measured formation enthalpies by 0.05 eV per atom and volumes by 1.5% on average. Its competing phases and elements may have used any of our builds. Put on one zero, their energies agreed within 0.13 meV per atom in nine of ten, but about one magnetic run in fifty ended in another state."}, "notes": ["A learned potential took the relaxation's first steps, and DFT finished it. No distortion of lower symmetry was looked for, except any that an order of spins or orbitals brings, so the crystal may be unstable against one.", "The values with spin–orbit coupling rest on a further run, with no atom moved. All the others leave it out.", "The hull is built from a list of measured and predicted phases of these elements, in the same method. Most of those were relaxed by a learned potential and then loosely by DFT, which in a few left the potential's cell as it was.", "In our tests the cohesive energies of 22 transition metals missed by 0.4 eV per atom on average, and a compound carries its elements' errors in proportion.", "The states at the Fermi level are averaged over about 0.1 eV.", "The formation energy is relative to hcp Mg, fcc Pd (ferromagnetic in r²SCAN, unlike the real metal; the moments lower that metal by about 10 meV per Pd atom), fcc Pt and fcc Au.", "Our list of phases has no other structure of this formula, so none was compared."], "structure": {"cell": {"a": 3.912, "b": 4.006, "c": 4.028}, "sites": [["Mg", "1a", 0, 0, 0], ["Pd", "1f", 0.5, 0.5, 0], ["Pt", "1d", 0.5, 0, 0.5], ["Au", "1g", 0, 0.5, 0.5]], "relaxed_in": "r²SCAN", "before_relaxation": {"source": "a calculated one from the Alexandria database", "space_group": "Pmmm", "cell": {"a": 3.945, "b": 4.036, "c": 4.077}, "sites": [["Mg", "1a", 0, 0, 0], ["Pd", "1f", 0.5, 0.5, 0], ["Pt", "1d", 0.5, 0, 0.5], ["Au", "1g", 0, 0.5, 0.5]]}}, "values": {"formation_energy_eV_per_atom": -0.549, "energy_above_hull_meV_per_atom": 29, "cohesive_energy_eV_per_atom": 4.28, "band_gap_eV": 0.0, "states_at_fermi_level_per_eV_per_atom": 0.51, "unenhanced_sommerfeld_coefficient_mJ_per_K2_per_mol_of_atoms": 1.2, "density_g_per_cm3": 13.75, "volume_Å3_per_atom": 15.78, "magnetic_order": "none", "formation_energy_with_spin_orbit_eV_per_atom": -0.544, "band_gap_with_spin_orbit_eV": 0.0, "states_at_fermi_level_with_spin_orbit_per_eV_per_atom": 0.54, "dimensions_of_bonding": 3, "is_polar": false, "nearest_neighbours_Å": {"Mg–Pd": 2.8, "Pt–Au": 2.8}, "neighbours": {"Mg": "4 Pd at 2.80 Å, 4 Pt at 2.81 Å and 4 Au at 2.84 Å [cuboctahedron]", "Pd": "4 Mg at 2.80 Å, 4 Au at 2.81 Å and 4 Pt at 2.84 Å [cuboctahedron]", "Pt": "4 Au at 2.80 Å, 4 Mg at 2.81 Å and 4 Pd at 2.84 Å [cuboctahedron]", "Au": "4 Pt at 2.80 Å, 4 Pd at 2.81 Å and 4 Mg at 2.84 Å [cuboctahedron]"}, "shortest_distances_of_other_pairs_Å": {"Mg–Mg": 3.91, "Pd–Pd": 3.91, "Pt–Pt": 3.91, "Au–Au": 3.91}, "lowest_mixture_of_other_formulas": [{"formula": "Mg2Pd3Au3", "space_group": "Pmmm", "share_of_atoms": 0.667, "formation_energy_eV_per_atom": -0.554, "structure_is_from": "OQMD"}, {"formula": "MgPt3", "space_group": "Pm-3m", "share_of_atoms": 0.333, "formation_energy_eV_per_atom": -0.625, "structure_is_from": "the Materials Project"}], "energy_above_that_mixture_meV_per_atom": 29}, "notes_on_the_results": {"notes": ["No lower state came from starting with parallel or opposed spins."]}, "run_times": {"relaxation_and_ground_state": ["The learned potential PET-MAD, first guess at the structure, which DFT may not use (4 atoms): 11 s on 4 vCPUs (AMD EPYC).", "r²SCAN single point, 12 runs: from 6 s (4 atoms, 504 k-points, light settings) to 16 s (8 atoms, 250 k-points, spin-polarised, light settings) on 4 vCPUs (AMD EPYC), summing to 2.0 min.", "r²SCAN relaxation (4 atoms, 588 k-points, 5 steps): 15 s on 4 vCPUs (AMD EPYC).", "r²SCAN relaxation (4 atoms, 3,380 k-points, 6 steps): 17 s on 16 vCPUs (AMD EPYC).", "r²SCAN single point with band energies (4 atoms, 686 k-points, bands at 530 k-points): 16 s on 4 vCPUs (AMD EPYC).", "r²SCAN single point with density of states (4 atoms, 2,304 k-points): 29 s on 4 vCPUs (AMD EPYC).", "r²SCAN+SOC single point with density of states (4 atoms, 2,304 k-points): 28 s on 16 vCPUs (AMD EPYC).", "Together these used 25 vCPU-minutes."]}}